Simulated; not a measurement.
{"title": "Selective deposition: the packing of a layer of AcOH [acetic acid] on hydroxylated monoclinic ZrO₂(-111), with 4.5 bridging OH per nm²", "series": [{"series": "Selective deposition: a layer of AcOH [acetic acid] on each surface", "what_changes": "the surface"}, {"series": "Selective deposition: a layer of each inhibitor on hydroxylated monoclinic ZrO₂(-111), with 4.5 bridging OH per nm²", "what_changes": "the inhibitor"}], "layer": "a layer of C₂H₃O₂ from AcOH, held by O–Zr bonds, in place of some of the face's OH", "equation": "AcOH + OH* → C₂H₃O₂* + H₂O", "notation": "A star marks what is bound to the surface.", "method": {"slab": "The slab was cut from the bulk crystal, with 3 trilayers, of which the lowest is held. Water was split on it, at places that were sought with the learned potential PET-MAD and ranked in r²SCAN+rVV10. Its back has the same ending, which is held too. For this record DFT relaxed all but the 45 held atoms of the slab's 126 (Zr₃₆H₁₂O₇₈), in a periodic cell of 11.97 by 12.18 Å at 114° (1.33 nm²) that is 27.5 Å high.", "dft": "Plane-wave PAW DFT, with a cutoff of 540 eV (around which the plane waves fade out), the Γ point alone, Gaussian smearing of 0.01 eV and a dipole correction. Each gas is one molecule in a box, at the same cutoff. Structures were converged on r²SCAN+rVV10's own forces, nearly always to 0.04 eV/Å, and to 0.1 unless a doubt says otherwise, by our optimiser, in which a learned potential only chooses the next point. Each energy is then a single point with a search for lower electronic states, magnetic ones included. The values in HSE06-D3(BJ), optB88-vdW, rev-vdW-DF2 and ωB97M-V are such single points on r²SCAN+rVV10's structures, and not those methods' own minima or saddles.", "form": "Its form is the product of a first reaction on the clean face: condensation of its O–H with the face's O–H group. Our rule on r²SCAN+rVV10's rates picked it as the likeliest to last, of the forms that were calculated.", "search": "Molecules were added one at a time, from 475 starts in all, which the potential PET-MAD (PET-MAD-S 1.6, learned from r²SCAN without spin), with D3(BJ) added, relaxed and ranked. In that search each took the lowest site that was left, and the earlier ones kept theirs, though DFT may have preferred other sites at each coverage. The best were also annealed from 450 K with a second learned potential. At each listed coverage DFT took a few steps from the best few of each search, and relaxed the lowest. A lower packing may exist."}, "known_errors": ["This method's transition states missed our check against measurements: r²SCAN+rVV10 put 18 of 19, mostly of small molecules on silicon and metals, lower against the gas than experiments do, and was off by 0.38 eV on average (76% of their mean size, or 3.7 decades in a rate at 250 °C), and rev-vdW-DF2 by 0.30 eV (59%). A second check judged r²SCAN+rVV10's mean errors by pass marks that we fixed beforehand. Its measurements are mostly of small molecules, and its desorptions mostly of weakly bound ones, near 200 K. The 55 free-energy barriers to desorption from metals were 22% off, mostly too high, which passes, but is no better than guessing one value for all (rev-vdW-DF2 was 30% off, mostly too low, and misses). Without Au and Ag r²SCAN+rVV10's error is 32%, which would miss. The 31 on bare oxides and graphite were 18% off, which passes (rev-vdW-DF2 was 29% off, and misses). The 20 prefactors of desorption were 1.5 decades off, mostly too high, which only just passes, but is no better than guessing one value for all. The 16 free-energy barriers to a first reaction on metals were 26% off, mostly too low, which misses (rev-vdW-DF2 was 26% off, mostly too low, and misses). The 14 free-energy barriers to a layer's decomposition on metals were 51% off, mostly too high, which misses, and is no better than guessing one value for all (rev-vdW-DF2 was 50% off, and misses). The worst was four times too high, in a perfect layer that left its fragments no free site, and 3 more layers gave no value. The 10 chances that a precursor reacts at a collision were 4.2 decades off, too high in 8, which misses, and is no better than guessing one value for all (rev-vdW-DF2 was 4.0 decades off, too high in 8, and misses). About half of those references are our estimates from the dose that saturates a face, whereas the calculation is for its best site. The 12 chances that H₂ or CH₄ reacts at a collision with a metal were 1.6 decades off, too high in 12, which passes (rev-vdW-DF2 was 1.0 decades off, too high in 10, and passes). The 43 full layers' densities were 27% off, which misses. On metals the outcome was right for 42 of 43 molecules that react on heating, and 18 of 27 that leave whole, which misses. Another 5 of its slowest cases hadn't ended. No rate was checked for a precursor of Mo, Ru or Hf, on a native oxide, or for any precursor on a layer.", "Of 30 random early layers that were searched again, twice as hard and from another seed, 28 (nine on conductors) were compared in r²SCAN+rVV10, as the other two had since been given another form. The full layer's count changed in 10 (36%), by one molecule in seven and by two in three, so its density is rough. At the same coverage the mean energy of adding moved by 0.05 eV on average (4% of its mean size), either way. The first molecule's moved by over 0.1 eV in five, and by 0.69 eV (32%) at most.", "Every OH bridges two Zr, whereas half of those on the like face of HfO₂ are terminal, so the two differ in their sites as well as their cation.", "Every molecule takes one form, that of the first on the clean face, and counts only if it lies about as close to the face as that. Later reactions, such as further bonds to the face or cross-links, are left out, as are the barriers to adding each molecule. The cell holds a whole number of molecules, so the density comes in steps of 0.75 per nm². A real layer has disorder and gaps that so small a cell can't show.", "Energies are electronic ones, extrapolated to no smearing, with no zero-point, thermal or entropy terms and no spin–orbit coupling. They hold for this slab and coverage, and the slab's size wasn't varied for this case.", "These are calculated steps on ideal slabs, and no forecast of whether or where a film grows, even where the methods agree. A rule that we built on such steps called 22 of 50 published cases of selective deposition rightly (44%), where always saying “no selectivity” gets 25."], "coverages": {"about": "An energy of adding is the equation's, for each molecule that was added since the row before, and is negative where that is favourable. Heights are those of each molecule's top atom above the clean face's four highest heavy atoms. The hidden share and the widest opening (a circle's diameter) are of the molecules' van der Waals spheres, seen from straight above. The spacing is the mean distance to the nearest molecule's foot. Charges are Bader's, for each molecule's largest fragment. All but the energies are r²SCAN+rVV10's.", "in_order": [{"molecules": 0, "per_nm2": 0.0, "protons_on_the_face": {"O–H": 6}, "dipole_e_Å": -0.01, "levels_from_the_vacuum_eV": {"highest_filled": -6.53, "lowest_empty": -2.09}}, {"molecules": 1, "per_nm2": 0.8, "energy_of_adding_eV": {"r²SCAN+rVV10": -1.11, "rev-vdW-DF2": -1.0, "optB88-vdW": -1.07, "HSE06-D3(BJ)": -1.19, "ωB97M-V": -1.16}, "bonds_to_the_face": {"O–Zr": {"for_each_molecule": 2.0, "mean_Å": 2.22}}, "heights_Å": [3.3], "spacing_Å": 12.0, "hidden_share": 0.12, "widest_opening_Å": 9.8, "charge_e": -0.75, "protons_on_the_face": {"O–H": 5}, "dipole_e_Å": 0.17, "levels_from_the_vacuum_eV": {"highest_filled": -6.3, "lowest_empty": -1.88}}, {"molecules": 2, "per_nm2": 1.5, "bonds_to_the_face": {"O–Zr": {"for_each_molecule": 2.0, "mean_Å": 2.22}}, "heights_Å": [3.3, 3.3], "spacing_Å": 6.7, "hidden_share": 0.24, "widest_opening_Å": 9.0, "charge_e": -0.75, "protons_on_the_face": {"O–H": 4}, "dipole_e_Å": 0.33, "levels_from_the_vacuum_eV": {"highest_filled": -6.07, "lowest_empty": -1.65}}, {"molecules": 3, "per_nm2": 2.3, "bonds_to_the_face": {"O–Zr": {"for_each_molecule": 2.0, "mean_Å": 2.23}}, "heights_Å": [3.3, 3.3, 3.3], "spacing_Å": 6.8, "hidden_share": 0.36, "widest_opening_Å": 4.0, "charge_e": -0.76, "protons_on_the_face": {"O–H": 3}, "dipole_e_Å": 0.48, "levels_from_the_vacuum_eV": {"highest_filled": -5.87, "lowest_empty": -1.44}}, {"molecules": 4, "per_nm2": 3.0, "bonds_to_the_face": {"O–Zr": {"for_each_molecule": 2.2, "mean_Å": 2.27}}, "heights_Å": [2.8, 3.3, 3.3, 3.3], "spacing_Å": 4.2, "hidden_share": 0.48, "widest_opening_Å": 3.5, "charge_e": -0.75, "protons_on_the_face": {"O–H": 2}, "dipole_e_Å": 0.55, "levels_from_the_vacuum_eV": {"highest_filled": -5.78, "lowest_empty": -1.36}}, {"molecules": 5, "per_nm2": 3.8, "bonds_to_the_face": {"O–Zr": {"for_each_molecule": 2.4, "mean_Å": 2.27}, "C–Zr": {"for_each_molecule": 0.2, "mean_Å": 2.71}}, "heights_Å": [2.7, 2.9, 3.1, 3.3, 3.3], "spacing_Å": 4.3, "hidden_share": 0.61, "widest_opening_Å": 4.3, "charge_e": -0.75, "protons_on_the_face": {"O–H": 1}, "dipole_e_Å": 0.57, "levels_from_the_vacuum_eV": {"highest_filled": -5.74, "lowest_empty": -1.32}}, {"molecules": 6, "per_nm2": 4.5, "is": "the full layer", "bonds_to_the_face": {"O–Zr": {"for_each_molecule": 2.5, "mean_Å": 2.29}, "C–Zr": {"for_each_molecule": 0.2, "mean_Å": 2.72}}, "heights_Å": [2.7, 2.7, 2.9, 3.1, 3.3, 3.3], "spacing_Å": 4.0, "hidden_share": 0.72, "widest_opening_Å": 3.2, "charge_e": -0.75, "dipole_e_Å": 0.61, "levels_from_the_vacuum_eV": {"highest_filled": -5.7, "lowest_empty": -1.26}}]}, "full_layer": {"criterion": "By our own criterion the layer is full once further molecules would each gain over 1.0 eV less than the first, on average. That is, roughly and within bounds of our own, how much more weakly a molecule could bind and still be taken up and stay at 200 °C.", "molecules": 6, "per_nm2": 4.5, "beyond": "The search saw no open site left of the sort that this form needs.", "count_by_each_method_among_the_listed_coverages": {"r²SCAN+rVV10": 6, "rev-vdW-DF2": 6, "optB88-vdW": 6, "HSE06-D3(BJ)": 6, "ωB97M-V": 6}}, "values": [{"quantity": "the energy of adding the first molecule", "eV": {"r²SCAN+rVV10": -1.11, "rev-vdW-DF2": -1.0, "optB88-vdW": -1.07, "HSE06-D3(BJ)": -1.19, "ωB97M-V": -1.16}, "agreement": "The slab's 5 methods with dispersion agree on the sign, and span 0.19 eV, or 17% of r²SCAN+rVV10's value."}, {"quantity": "the mean energy of adding a molecule, up to the full layer", "eV": {"r²SCAN+rVV10": -0.83, "rev-vdW-DF2": -0.72, "optB88-vdW": -0.82, "HSE06-D3(BJ)": -0.85, "ωB97M-V": -0.89}, "agreement": "The slab's 5 methods with dispersion agree on the sign, and span 0.17 eV, or 20% of r²SCAN+rVV10's value."}], "structure": {"about": "The full layer as r²SCAN+rVV10 relaxed it, in Å, without the hydrogens on carbon. The vacuum lies along +z.", "cell_in_the_plane": [[11.97, 0.0], [-4.98, 11.11]], "molecules": ["C 8.86 2.30 18.59; C 8.96 2.81 17.18; O 10.04 3.36 16.83; O 7.96 2.64 16.42", "C 1.62 10.05 18.12; C 0.80 10.36 16.92; O 1.21 9.98 15.76; O -0.30 10.96 16.98", "C 2.95 6.61 18.55; C 3.36 6.94 17.15; O 2.48 6.96 16.24; O 4.58 7.16 16.92", "C 7.70 6.32 17.96; C 7.67 6.97 16.61; O 8.34 7.98 16.37; O 6.91 6.38 15.73", "C 1.50 2.63 17.93; C 1.38 3.31 16.60; O 0.60 2.71 15.74; O 2.01 4.34 16.36", "C 0.36 -0.54 18.51; C 0.20 -0.44 17.02; O -0.96 -0.30 16.57; O 1.26 -0.57 16.32"], "atoms_of_the_face_that_they_are_bonded_to": "Zr 1.53 1.74 13.95; Zr 2.23 9.13 14.00; Zr 7.85 5.47 13.95; Zr 7.71 2.06 14.29; Zr -3.63 9.44 14.39; Zr 2.05 5.72 14.42; Zr 5.24 10.76 14.46; Zr -1.31 3.65 14.72; Zr 5.01 7.32 14.73; Zr -0.63 11.02 14.70"}, "run_times": ["search for a layer's packing with the learned potential PET-MAD and D3(BJ), 7 runs (133 to 175 atoms): 5 to 623 s each on 32 vCPUs (AMD EPYC, Intel Xeon).", "r²SCAN+rVV10 relaxation, with the learned potential PET-MAD choosing the steps, 3 runs (126 to 151 atoms): 34 to 142 s each on 16 vCPUs (AMD EPYC).", "r²SCAN+rVV10 single point, with a search for lower electronic states, 9 runs (126 to 156 atoms): 116 to 167 s each on 16 vCPUs (AMD EPYC).", "anneals by molecular dynamics, and relaxations with a learned potential, and not DFT, 6 runs (131 to 156 atoms): 132 to 165 s each on one shared H100.", "r²SCAN+rVV10 start of a relaxation, with the learned potential PET-MAD choosing the steps, 30 runs (131 to 156 atoms): 39 to 173 s each on 16 vCPUs (AMD EPYC, Intel Xeon).", "r²SCAN+rVV10 relaxation of a molecule in the DFT code, with the learned potential PET-MAD choosing the steps, 2 runs (3 to 8 atoms): 28 to 29 s each on 8 vCPUs (AMD EPYC).", "r²SCAN+rVV10 single point of a molecule in the DFT code, with a search for lower electronic states, 2 runs (3 to 8 atoms): 17 to 28 s each on 8 vCPUs (AMD EPYC).", "search for a layer's weakest molecule with the learned potential PET-MAD and D3(BJ) (168 atoms): 168 s on 16 vCPUs (AMD EPYC).", "rev-vdW-DF2 single point, with a search for lower electronic states, 7 runs (126 to 156 atoms): 61 to 87 s each on 16 vCPUs (AMD EPYC).", "optB88-vdW single point, with a search for lower electronic states, 7 runs (126 to 156 atoms): 62 to 105 s each on 16 vCPUs (AMD EPYC).", "HSE06-D3(BJ) single point, with a search for lower electronic states (126 atoms): 24 s on one H100.", "ωB97M-V single point, with a search for lower electronic states (126 atoms): 45 s on one H100.", "HSE06-D3(BJ) single point, with a search for lower electronic states, 6 runs (131 to 156 atoms): 16 to 20 s each on one H200.", "ωB97M-V single point, with a search for lower electronic states, 6 runs (131 to 156 atoms): 41 to 48 s each on one H200.", "rev-vdW-DF2 single point of a molecule in the DFT code, with a search for lower electronic states, 2 runs (3 to 8 atoms): 15 to 19 s each on 8 vCPUs (AMD EPYC).", "optB88-vdW single point of a molecule in the DFT code, with a search for lower electronic states, 2 runs (3 to 8 atoms): 16 s each on 8 vCPUs (AMD EPYC).", "HSE06-D3(BJ) single point of a molecule in the DFT code, with a search for lower electronic states, 2 runs (3 to 8 atoms): 17 to 19 s each on 8 vCPUs (AMD EPYC).", "ωB97M-V single point of a molecule in the DFT code, with a search for lower electronic states, 2 runs (3 to 8 atoms): 52 to 56 s each on 8 vCPUs (AMD EPYC)."]}